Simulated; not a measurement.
{"formula": "CrSbSe3", "space_group": "Pnma", "property": "band gap and magnetic moments under pressure", "method": {"name": "r²SCAN+rVV10, from cells of slightly less and more volume with the shape and atoms relaxed, at 0 K", "program": "dft", "known_error": "In our tests of r²SCAN on nine mostly stiff crystals without moments, the gap's dE/d ln V was on average 1.0 eV from the measured one and its dE/dP 7 meV per GPa, though a soft crystal's error per GPa can be many times that, and those tests say nothing of a magnet's slopes."}, "notes": ["Its molecules, chains or layers are only weakly bound to one another, so the modulus, and any slope per GPa, is rough.", "The slopes leave out spin–orbit coupling, which can change them.", "The remaining notes are on the crystal's structure and ground state.", "Without a U, the gap in r²SCAN+rVV10 of a compound with moments on an open d shell can be several times too narrow.", "r²SCAN+rVV10 can choose the wrong magnetic order, or give one to a crystal that really has none."], "caution": "Some of these results are doubtful; see the notes after them.", "values": {"gap_slope_with_pressure_meV_per_GPa": -17.3, "gap_slope_with_log_volume_eV": 0.69, "least_direct_gap_slope_with_log_volume_eV": 0.13, "log_moment_slope_with_log_volume": 0.26, "hydrostatic_bulk_modulus_GPa": 39.8}, "structure": {"cell": {"a": 9.248, "b": 3.802, "c": 13.365}, "sites": [["Cr", "4c", 0.1568, 0.25, 0.0442], ["Sb", "4c", 0.0295, 0.25, 0.6583], ["Se", "4c", 0.1729, 0.25, 0.4837], ["Se", "4c", 0.286, 0.25, 0.2128], ["Se", "4c", 0.4991, 0.25, 0.6076]], "relaxed_in": "r²SCAN+rVV10", "starting_structure": "a calculated one from the Materials Project"}, "ground_state": {"method": "r²SCAN+rVV10", "program": "dft", "energy_above_hull_meV_per_atom": 0, "band_gap_eV": 0.86, "band_gap_with_spin_orbit_eV": 0.81, "magnetic_order": "ferromagnetic"}, "notes_on_the_results": {"notes": ["With 2% less and more volume (steps of 0.02 in ln V), and the shape and atoms relaxed, in the same magnetic order, the pressure changes by +0.86 and −0.73 GPa, which is a bulk modulus of 39.8 GPa. Each 1% of volume changes a by 0.44%, b by 0.15% and c by 0.41%.", "The r²SCAN+rVV10 gap changes by −13 meV when squeezed and by +15 meV when stretched, so dE/d ln V is 0.69 eV and dE/dP is −17.3 meV per GPa.", "The least direct gap changes by −5 meV when squeezed and by +1 meV when stretched, so its dE/d ln V is 0.13 eV and its dE/dP is −3.2 meV per GPa. The two sides differ, so that slope is rough.", "The integral of the spin density's size, which is 0.74 μB per atom, changes by −0.53% when squeezed and by +0.52% when stretched, so d ln m/d ln V is 0.26. The net moment doesn't change.", "A slope of under 1 eV in the volume is within the method's error, so even its sign is unsure."]}, "run_times": {"this_property": ["r²SCAN+rVV10 relaxation in a fixed cell, 8 runs (20 atoms, 84 k-points, spin-polarised): from 32 s (1 step) to 76 s (5 steps) on 16 vCPUs (AMD EPYC), summing to 7.6 min.", "r²SCAN+rVV10 single point with band energies, 3 runs (20 atoms, 84 k-points, spin-polarised): from 28 s (bands at 29 k-points) to 31 s (bands at 28 k-points) on 16 vCPUs (AMD EPYC), summing to 87 s.", "Together these used 2.4 vCPU-hours."]}}